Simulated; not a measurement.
{"formula": "Sr2Au2Bi", "space_group": "Immm", "property": "Bader charges", "method": {"name": "r²SCAN+rVV10, with Bader's analysis of the density", "program": "our DFT code", "known_error": "In our tests on over 100 crystals, our DFT code's and VASP's mean charges of an element differed by 0.01 e in the median, and by about 0.3 e at most, in perchlorates, where our DFT code's match a calculation with all the electrons."}, "notes": ["A Bader charge is not an oxidation state: in a salt it's usually smaller, and in an alloy it also counts how the atoms share the space.", "Our own script averages the atoms' charges, and gives any maximum of the density on a bond between two like atoms of a non-metal or metalloid to those atoms.", "Electrons between the atoms, as in an electride, count as an atom's unless the density has a maximum there.", "The values leave out spin–orbit coupling."], "structure": {"cell": {"a": 4.745, "b": 6.776, "c": 8.718}, "sites": [["Sr", "4i", 0, 0, 0.2899], ["Au", "4g", 0, 0.2976, 0], ["Bi", "2b", 0, 0.5, 0.5]], "relaxed_in": "r²SCAN+rVV10", "starting_structure": "a calculated one from the Alexandria database"}, "values": {"mean_charges_e": {"Sr": 1.39, "Au": -1.04, "Bi": -0.7}, "mean_basin_volumes_Å3": {"Sr": 19.7, "Au": 31.4, "Bi": 38.1}}, "ground_state": {"method": "r²SCAN+rVV10", "program": "our DFT code", "energy_above_hull_meV_per_atom": 69, "magnetic_order": "none"}, "repeats": [{"of": "Bader's analysis", "report": ["The program critic2 divided VASP's r²SCAN+rVV10 density of our DFT code's structure among the atoms by Bader's method.", "Bader charges, in e, as each element's mean: Sr +1.38, Au −1.03 and Bi −0.70."]}], "notes_on_the_results": {"notes": ["The remaining notes are on the crystal's structure and ground state.", "Another structure of this formula, one from OQMD in space group Cmmm, lies 57 meV per atom below the crystal."]}, "run_times": {"this_property": ["Our DFT code, r²SCAN+rVV10 single point with Bader charges (5 atoms, 648 k-points): 23 s on 4 vCPUs (AMD EPYC)."]}}